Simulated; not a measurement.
{"formula": "RaLa2ZnS5", "space_group": "I4/mcm", "property": "electric field gradients and quadrupole couplings", "method": {"name": "r²SCAN+rVV10", "program": "dft", "known_error": "In our tests on 74 crystals, 83 quadrupole couplings of various elements lay typically 10% from the measured ones, and within 25% four times in five, though small ones can be far off."}, "notes": ["The gradients are for atoms at rest. Vzz is the tensor's principal value of largest size. A coupling is the size of eQVzz/h, for the isotope's tabulated quadrupole moment Q (Stone, IAEA, INDC(NDS)-0833, 2021). A site's number counts its element's sites in the structure's order.", "We haven't compared a gradient at Ra with measurement, so the known error doesn't cover it.", "The values leave out spin–orbit coupling.", "The remaining notes are on the crystal's structure and ground state.", "Nearly all the compounds of Ra from which the hull is built are copies of like elements' compounds, so a missing competing phase is likelier than usual.", "The gap in r²SCAN+rVV10 is typically 20 to 30% too narrow, by our tests."], "values": {"sites": {"Ra": {"Vzz_1e21_V_per_m2": -9.92, "asymmetry": 0.0}, "La": {"Vzz_1e21_V_per_m2": -4.38, "asymmetry": 0.37, "Vzz_axis": "at right angles to c", "isotope": "139La", "quadrupole_coupling_size_MHz": 21.8, "highest_NQR_line_MHz": 4.61}, "Zn": {"Vzz_1e21_V_per_m2": -2.9, "asymmetry": 0.0, "isotope": "67Zn", "quadrupole_coupling_size_MHz": 8.56, "highest_NQR_line_MHz": 2.57}, "S1": {"Vzz_1e21_V_per_m2": -2.62, "asymmetry": 0.0, "isotope": "33S", "quadrupole_coupling_size_MHz": 4.39, "highest_NQR_line_MHz": 2.19}, "S2": {"Vzz_1e21_V_per_m2": 3.57, "asymmetry": 0.39, "isotope": "33S", "quadrupole_coupling_size_MHz": 5.99, "highest_NQR_line_MHz": 3.07}}}, "structure": {"cell": {"a": 8.01, "c": 13.711}, "sites": [["Ra", "4a", 0, 0, 0.25], ["La", "8h", 0.1632, 0.6632, 0], ["Zn", "4b", 0, 0.5, 0.25], ["S", "4c", 0, 0, 0], ["S", "16l", 0.1482, 0.6482, 0.3644]], "relaxed_in": "r²SCAN+rVV10", "starting_structure": "a guess, made by putting other elements into another crystal's structure, with its cell estimated from like compounds, by learned potentials and a fit to DFT's volumes"}, "ground_state": {"method": "r²SCAN+rVV10", "program": "dft", "energy_above_hull_meV_per_atom": 0, "magnetic_order": "none"}, "run_times": {"this_property": ["r²SCAN+rVV10 single point with electric field gradients (18 atoms, 5×5×5 k-mesh): 14 s on 16 vCPUs (AMD EPYC)."]}}